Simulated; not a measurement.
{"material": "A free film of monoclinic (P2₁/c) HfO2 with (111) faces, 5 layers of cations thick, at its crystal's own lattice, with 1 × (O replaced by 2 F) on each face of the cell", "series": ["A free film of monoclinic (P2₁/c) HfO2 with (111) faces, 5 layers of cations thick, at its crystal's own lattice, with both faces ended alike. What changes is the ending.", "A free film of HfO2 with faces that come from the fluorite cube's {111}, 5 layers of cations thick, at its crystal's own lattice, with 1 × (O replaced by 2 F) on each face of the cell. What changes is the phase and its face.", "A free film of a compound in the phase monoclinic (P2₁/c) with (111) faces, 5 layers of cations thick, at its crystal's own lattice, with 1 × (O replaced by 2 F) on each face of the cell. What changes is the compound.", "A free film of monoclinic (P2₁/c) HfO2 with (111) faces, 5 layers of cations thick, at its crystal's own lattice, with n × (O replaced by 2 F) on each face of the cell. What changes is the number n."], "method": "Plane-wave PAW DFT in VASP 6.6.1, with static nuclei and a 600 eV cutoff, on a neutral periodic film of Hf20O38F4 with 14 Å of vacuum and a dipole correction. It was cut from the crystal's r²SCAN+rVV10 structure (indexed on a cell of 5.087, 5.183 and 5.249 Å at 90.0°, 99.3° and 90.0°), with a face of 7.262 × 7.377 Å at 114.9°. Energies are on a 1×2 k-mesh that is shifted off Γ. Levels are on a 2×2 one with Γ, which can miss a band's edge, and so are HSE06's energies, as differences from r²SCAN+rVV10's. One-shot HSE06 is HSE06's energy and levels on r²SCAN+rVV10's orbitals, without self-consistency. There is no vibrational energy, substrate or electrode. The learned potential PET-MAD, with an electrostatic term of ours, relaxed 429 arrangements of a face on 1 cut of the crystal, with the inside held, and then 44 whole films. With its steps, r²SCAN+rVV10 relaxed 3 structures, and this is the lowest that keeps the phase. The others ended +0.17 and +0.25 eV from it. No larger cell was searched, and no other phase unless the film fell into it. Every atom was free, with no symmetry. The other functionals' values are single points on that structure and on its crystal's. By our own marks, a film keeps its phase if at most a twentieth of its middle layers' bonds break, as few are new, and as vectors they lie within 0.42 Å of the crystal's on average. A bond that moves by over 1.2 Å counts as broken.", "known_errors": ["We have no measured energy for this sort of ending.", "The crystals' ionisation energies in HSE06, one-shot or self-consistent, against 9 from photoemission on oxides and GaN: 7% off on average (our mark is 10%), and 3 are too large in size; the changes between them are 71% off (mark 50%), and 24 of 27 go the right way. This missed our marks.", "A search with twice the effort, from another seed, found a lower form, by over 0.02 J/m², in 3 of 34 films with an ending or moved ions that keep their phase. The largest gain was 0.09 J/m², or 8% of their mean surface energy.", "The records give the forms so found, but a film with no such start may have missed as much.", "In PBEsol, Quantum ESPRESSO's energies for each area differ from VASP's by 1.1% on average, in 82 of our bare films.", "On average over the 348 of our bare HfO2 films that had both, one-shot HSE06 differs from self-consistent HSE06 by 0.3% in the energy for each area, +0.05 eV (+0.6%) in the ionisation energy and +0.13 eV (+2.5%) in the gap.", "Another code, our DFT code, with its own PAW files, puts the polar, antipolar and tetragonal crystals' r²SCAN+rVV10 energies over the monoclinic's within 2.1 meV per cation of VASP's, and within 3.5%."], "thickness_at_the_crystal's_density_nm": 1.41, "r²SCAN+rVV10_phase": "Of the 56 bonds that its middle has as cut, it has broken 0, and it has made 0 new. As vectors they lie 0.02 Å from the crystal's. The coordination there is 6.7. So it keeps its phase.", "energies": {"about": "The film's energy over that of its crystal and the gases, for the area of its two faces, so it's their mean. The cell takes up 4 HF and gives off 2 H2O, as free molecules at 0 K.", "surface_energy_J_per_m2": {"r²SCAN+rVV10": 0.896, "r²SCAN": 0.678, "PBEsol": 0.676, "LDA": 0.839, "one-shot HSE06": 0.615, "spread_as_percent_of_the_main_value": 31}, "the_compound's_usual_phase": "monoclinic (P2₁/c)", "the_film's_energy_over_that_phase's_crystal_and_the_gases_meV_per_cation": {"r²SCAN+rVV10": 271.8, "r²SCAN": 205.7, "PBEsol": 205.1, "LDA": 254.5, "one-shot HSE06": 186.4}, "coverage": "2.06 × (O replaced by 2 F) per nm²", "energy_of_the_change_from_the_bare_film_eV": {"for": "each (O replaced by 2 F)", "r²SCAN+rVV10": -2.529, "r²SCAN": -2.454, "PBEsol": -2.199, "LDA": -2.441, "one-shot HSE06": -2.233, "methods_agree_on_the_sign": "yes"}}, "r²SCAN+rVV10_stress": {"about": "The film's stress beyond its crystal's, as the mean of its two faces. It's positive where a face would shrink, and x is along the cell's first axis.", "surface_stress_N_per_m": {"xx": 4.36, "yy": 2.48, "xy": -0.88}}, "levels_eV": {"the_top's_vacuum_over_the_bottom's": {"r²SCAN+rVV10": 0.0, "r²SCAN": 0.0, "PBEsol": 0.0, "LDA": 0.0}, "about_the_edges": "Against the vacuum beside each face. The film's own edges are its last filled and first empty levels, wherever in the film they lie. The crystal's edges are those of the bulk, placed by the mean potential at the middle layers' cations, so they leave out surface states and confinement.", "the_film's_own_edges": {"r²SCAN+rVV10": {"top": {"ionisation_energy": 7.91, "electron_affinity": 3.32}, "bottom": {"ionisation_energy": 7.91, "electron_affinity": 3.32}, "gap": 4.59}, "one-shot HSE06": {"top": {"ionisation_energy": 8.66, "electron_affinity": 2.85}, "bottom": {"ionisation_energy": 8.66, "electron_affinity": 2.85}, "gap": 5.8}}, "the_crystal's_edges": {"r²SCAN+rVV10": {"top": {"ionisation_energy": 8.04, "electron_affinity": 3.48}, "bottom": {"ionisation_energy": 8.04, "electron_affinity": 3.48}, "gap": 4.56}, "one-shot HSE06": {"top": {"ionisation_energy": 8.77, "electron_affinity": 3.02}, "bottom": {"ionisation_energy": 8.77, "electron_affinity": 3.02}, "gap": 5.75}}, "change_in_the_crystal's_ionisation_energy_from_the_bare_film_as_the_faces'_mean": {"r²SCAN+rVV10": 0.68, "one-shot HSE06": 0.67, "methods_agree_on_the_sign": "yes"}}, "r²SCAN+rVV10_structure": {"about": "Coordinations are Hoppe's effective ones, with their weighted bond lengths. An anion's charge is Bader's, with its hydrogens'. A face's anions are those down to 1.2 Å under its outer layer of cations.", "space_group_within_0.05_A": "P-1", "its_cut_leaves_two_like_faces": true, "the_crystal": {"coordination": 6.8, "bond_A": 2.125, "bader_charge_e": 2.65, "anions": ["4 O on 3 cations at 2.08 Å, -1.30 e", "4 O on 4 cations at 2.19 Å, -1.35 e"]}, "layers_of_cations_from_the_top": {"coordination": [5.8, 6.7, 6.7, 6.7, 5.8], "bond_A": [2.099, 2.125, 2.124, 2.125, 2.099], "bader_charge_e": [2.66, 2.65, 2.65, 2.65, 2.66]}, "spacings_between_them_A": [2.814, 2.812, 2.812, 2.814], "their_changes_from_the_crystal's_percent": [0.1, 0.1, 0.0, 0.1], "each_face's_anions_and_any_foreign_ones_inside": {"top": ["1 F on 1 cation at 1.92 Å, -0.70 e", "1 F on 2 cations at 2.13 Å, -0.76 e", "1 O on 2 cations at 1.99 Å, -1.24 e", "3 O on 3 cations at 2.15 Å, -1.33 e", "2 O on 4 cations at 2.19 Å, -1.35 e"], "bottom": ["1 F on 1 cation at 1.92 Å, -0.70 e", "1 F on 2 cations at 2.13 Å, -0.76 e", "1 O on 2 cations at 1.99 Å, -1.24 e", "3 O on 3 cations at 2.15 Å, -1.33 e", "2 O on 4 cations at 2.19 Å, -1.35 e"]}, "cell_A": [[7.262, 0.0, 0.0], [-3.105, 6.691, 0.0], [0.0, 0.0, 28.5]], "fractional_positions": {"F": "0.4025 0.6167 0.7538; 0.3054 0.2289 0.7426; 0.2604 0.9210 0.2574; 0.1629 0.5330 0.2462", "O": "0.9776 0.3570 0.7262; 0.5403 0.0198 0.7211; 0.9495 0.8444 0.7167; 0.1872 0.6862 0.6791; 0.5747 0.5107 0.6765; 0.1352 0.1703 0.6652; 0.7881 0.2784 0.6522; 0.6968 0.9052 0.6399; 0.3529 0.0115 0.6303; 0.9016 0.6603 0.6239; 0.3007 0.5020 0.6181; 0.5398 0.3349 0.5804; 0.9394 0.1685 0.5728; 0.4849 0.8206 0.5660; 0.1496 0.9324 0.5563; 0.0507 0.5587 0.5423; 0.7160 0.6693 0.5334; 0.2663 0.3272 0.5249; 0.6620 0.1581 0.5182; 0.9038 0.9919 0.4817; 0.2994 0.8228 0.4751; 0.8498 0.4807 0.4666; 0.5152 0.5913 0.4576; 0.4161 0.2176 0.4437; 0.0809 0.3294 0.4339; 0.6264 0.9816 0.4271; 0.0260 0.8151 0.4195; 0.2651 0.6480 0.3818; 0.6641 0.4896 0.3760; 0.2129 0.1385 0.3696; 0.8690 0.2448 0.3600; 0.7775 0.8715 0.3477; 0.4306 0.9797 0.3347; 0.9911 0.6394 0.3234; 0.3785 0.4637 0.3208; 0.6162 0.3056 0.2832; 0.0255 0.1300 0.2789; 0.5880 0.7929 0.2737", "Hf": "0.2657 0.9882 0.6999; 0.8146 0.0661 0.6995; 0.2807 0.4609 0.6991; 0.8626 0.5440 0.6909; 0.6195 0.6419 0.6053; 0.1892 0.7172 0.6004; 0.6550 0.1179 0.5953; 0.2173 0.1922 0.5934; 0.9862 0.3028 0.5051; 0.5507 0.3764 0.5026; 0.0151 0.7736 0.4973; 0.5796 0.8473 0.4948; 0.3485 0.9578 0.4065; 0.9108 0.0321 0.4047; 0.3766 0.4328 0.3995; 0.9462 0.5081 0.3946; 0.7031 0.6059 0.3090; 0.2851 0.6890 0.3009; 0.7512 0.0838 0.3004; 0.3000 0.1618 0.3001"}}, "run_times": ["a crystal's r²SCAN+rVV10 relaxation in VASP, with steps from PET-MAD (12 atoms): 473 s on 16 vCPUs (AMD EPYC).", "a search of the faces with the learned potential PET-MAD, 5 runs (60 to 62 atoms): 140 to 266 s each on 16 vCPUs (AMD EPYC, Intel Xeon).", "a film's r²SCAN+rVV10 relaxation in VASP, with steps from PET-MAD, 5 runs (60 to 62 atoms): 785 to 2,752 s each on 16 vCPUs (AMD EPYC, Intel Xeon).", "relaxations with the learned potential PET-MAD, 2 runs (60 to 62 atoms): 29 to 54 s each on 8 vCPUs (AMD EPYC, Intel Xeon).", "a film's single points in VASP, in r²SCAN+rVV10, r²SCAN, PBEsol and the LDA, with Bader's charges by critic2, 2 runs (60 to 62 atoms): 888 to 1,284 s each on 16 vCPUs (AMD EPYC).", "a film's one-shot HSE06 single point in VASP, after one in r²SCAN+rVV10, 2 runs (60 to 62 atoms): 1,716 to 1,817 s each on 16 vCPUs (AMD EPYC).", "a crystal's single points in VASP, in r²SCAN+rVV10, r²SCAN, PBEsol and the LDA, with Bader's charges by critic2 (12 atoms): 330 s on 8 vCPUs (AMD EPYC).", "a crystal's one-shot HSE06 single point in VASP, after one in r²SCAN+rVV10, 2 runs (12 atoms): 135 to 345 s each on 8 vCPUs (AMD EPYC).", "a crystal's single points in VASP, in r²SCAN+rVV10, r²SCAN, PBEsol and the LDA, with Bader's charges by critic2 (12 atoms): 176 s on 16 vCPUs (AMD EPYC).", "a molecule's r²SCAN+rVV10 relaxation in VASP, and its single points in the other functionals, 2 runs (2 to 3 atoms): 457 to 496 s each on 16 vCPUs (AMD EPYC)."]}